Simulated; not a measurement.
{"formula": "K3Sb", "space_group": "Fm-3m", "property": "Bader charges", "method": {"name": "r²SCAN+rVV10, with Bader's analysis of the density", "program": "our DFT code", "known_error": "In our tests on over 100 crystals, our DFT code's and VASP's mean charges of an element differed by 0.01 e in the median, and by about 0.3 e at most, in perchlorates, where our DFT code's match a calculation with all the electrons."}, "notes": ["A Bader charge is not an oxidation state: in a salt it's usually smaller, and in an alloy it also counts how the atoms share the space.", "Our own script averages the atoms' charges, and gives any maximum of the density on a bond between two like atoms of a non-metal or metalloid to those atoms.", "The values leave out spin–orbit coupling.", "The remaining notes are on the crystal's structure and ground state.", "The gap in r²SCAN+rVV10 is typically 20 to 30% too narrow, by our tests.", "With spin–orbit coupling a gap in r²SCAN+rVV10 is usually too narrow, so it needn't be nearer the real one than the gap without."], "values": {"mean_charges_e": {"K": 0.7, "Sb": -2.11}, "mean_basin_volumes_Å3": {"K": 24.7, "Sb": 73.1}}, "structure": {"cell": {"a": 8.382}, "sites": [["K", "4a", 0, 0, 0], ["K", "8c", 0.25, 0.25, 0.25], ["Sb", "4b", 0.5, 0.5, 0.5]], "relaxed_in": "r²SCAN+rVV10", "starting_structure": "a measured one from the Crystallography Open Database"}, "ground_state": {"method": "r²SCAN+rVV10", "program": "our DFT code", "energy_above_hull_meV_per_atom": 0, "magnetic_order": "none"}, "run_times": {"this_property": ["Our DFT code, r²SCAN+rVV10 single point with Bader charges (4 atoms, 7×7×7 k-mesh): 7 s on 4 vCPUs (AMD EPYC)."]}}